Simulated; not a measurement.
{"formula": "RbTlCoO3", "space_group": "P-1", "property": "magnetic ground state among collinear orders", "method": {"name": "r²SCAN+U (U = 2.3 eV on Co)", "program": "dft", "known_error": "On oxides and halides with a U in our tests, it told rightly whether a magnet has a net moment or is an antiferromagnet in 158 of 184, missed measured ordered moments by 0.3 μB on average, and gave an order to 10 of 11 that really have none. Its competing phases and elements may have used any of our builds. Put on one zero, their energies agreed within 0.13 meV per atom in nine of ten, but about one magnetic run in fifty ended in another state."}, "notes": ["The moments are spins alone, and a site's is that within a sphere whose radius is about 0.4 of its atom's shortest bond.", "A label such as O2 counts that element's sites, in the structure's order.", "The values with spin–orbit coupling rest on a further run, with no atom moved and the spins started along c. All the others leave it out.", "In our tests on oxides, the gap in r²SCAN with a U missed measured ones by 0.5 eV on average, and was about as often too wide as too narrow."], "caution": "Some of these results are doubtful; see the notes after them.", "values": {"magnetic_order": "antiferromagnetic", "kind_of_order_is_decided_in_this_method": true, "net_moment_μB_per_formula_unit": 0.0, "site_moments_μB": {"Co": [2.43, -2.43], "O2": [0.04, -0.04], "O1": [0.06, -0.06]}, "with_spin_orbit": {"sizes_of_spin_moments_μB": {"Co": 2.43}}, "without_it_on_the_same_k_points": {"sizes_of_spin_moments_μB": {"Co": 2.43}}, "list_of_orders": [{"order": "the ground state's order (spins opposed in half of the Co–Co pairs at 2.72 Å, half at 5.63 Å, none at 6.80 Å and half at 8.30 Å)", "energy_meV_per_magnetic_atom": -14.0}, {"order": "spins opposed in half of the Co–Co pairs at 2.72 Å, half at 5.63 Å, all at 6.80 Å and half at 8.30 Å", "energy_meV_per_magnetic_atom": -14.0}, {"order": "spins opposed in all of the Co–Co pairs at 2.72 Å, all at 5.63 Å, none at 6.80 Å and none at 8.30 Å", "energy_meV_per_magnetic_atom": -0.1}, {"order": "spins opposed in all of the Co–Co pairs at 2.72 Å, none at 5.63 Å, all at 6.80 Å and none at 8.30 Å", "energy_meV_per_magnetic_atom": -0.1}, {"order": "parallel spins", "energy_meV_per_magnetic_atom": 0}]}, "structure": {"cell": {"a": 3.447, "b": 6.804, "c": 9.51, "alpha": 73.57, "beta": 88.67, "gamma": 89.96}, "sites": [["Rb", "2i", 0.2354, 0.1609, 0.3017], ["Tl", "2i", 0.2584, 0.3695, 0.6479], ["Co", "2i", 0.2472, 0.8547, 0.0764], ["O", "2i", 0.2197, 0.585, 0.2127], ["O", "2i", 0.2586, 0.0331, 0.8689], ["O", "2i", 0.2752, 0.7071, 0.4877]], "relaxed_in": "r²SCAN+U (U = 2.3 eV on Co)", "starting_structure": "a calculated one from the Alexandria database"}, "ground_state": {"method": "r²SCAN+U", "program": "dft", "energy_above_hull_meV_per_atom": 94}, "notes_on_the_results": {"notes": ["By their coarse meshes of k-points, the list's energies can be several meV off.", "The crystal's relaxation began in space group P2_1/m with 12 atoms in the primitive cell, and didn't keep that symmetry.", "Spins are opposed in all of the Co–Co pairs at 2.71 Å and in none at 2.72 Å. The spins form alternating (1 0 −2) layers, 2.7 Å apart.", "This is the lowest state found from 11 collinear starts. The list's distances and energies, per Co, are from rougher runs with fewer k-points, on the structure relaxed from parallel spins. With the two compared states relaxed and with the full k-points, this state lies 17.2 meV per Co below parallel spins. The list leaves out further states, from −0.1 up.", "The electrons with a U may settle in several states, and this is the lowest that a search found in this cell."]}}